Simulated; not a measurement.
{"formula": "Co3Ir", "space_group": "Pm-3m", "property": "electric field gradients and quadrupole couplings", "method": {"name": "r²SCAN", "program": "dft", "known_error": "In our tests on 74 crystals, none a known magnet or with a U, 83 quadrupole couplings lay typically 10% from the measured ones, but small ones can be far off, and in four salts with nearly degenerate d orbitals Fe's Mössbauer splittings were mostly 1.6 to 3 times too large."}, "notes": ["The gradients are for atoms at rest. Vzz is the tensor's principal value of largest size. A coupling is the size of eQVzz/h, for the isotope's tabulated quadrupole moment Q (Stone, IAEA, INDC(NDS)-0833, 2021).", "Spin–orbit coupling is left out, which can move the gradients at and beside Ir. In our tests it moved some heavy elements' by next to nothing, and Bi's in Bi₂Se₃ by over half.", "The gradients are those of the magnetic state, whose order, uneven filling of the orbitals or slight distortion can give a site a gradient or an asymmetry that the structure's symmetry forbids. Where it makes a site's atoms differ, the largest is given. An NQR line leaves out the hyperfine field of that order, which would split it.", "The remaining notes are on the crystal's structure and ground state.", "r²SCAN puts the magnetic metals Cr, Fe and Co too low in energy beside many of their compounds, so one that has been made can seem unstable, most of all where that element is among its competing phases.", "The magnetic orders were compared without spin–orbit coupling, which is strong on Ir, and can change which is lowest.", "r²SCAN can give a metal moments that are too large, or that the real one lacks, and can choose the wrong order."], "structure": {"cell": {"a": 3.639}, "sites": [["Co", "3c", 0, 0.5, 0.5], ["Ir", "1a", 0, 0, 0]], "relaxed_in": "r²SCAN", "starting_structure": "a calculated one from the Materials Project"}, "values": {"sites": {"Co": {"Vzz_1e21_V_per_m2": 0.62, "asymmetry": 0.0, "Vzz_axis": "along ⟨100⟩", "isotope": "59Co", "quadrupole_coupling_size_MHz": 6.3, "highest_NQR_line_MHz": 1.35}, "Ir": {"Vzz_1e21_V_per_m2": 0.0}}}, "ground_state": {"method": "r²SCAN", "program": "dft", "energy_above_hull_meV_per_atom": 18, "magnetic_order": "ferromagnetic"}, "notes_on_the_results": {"notes": ["Among the atoms of Co, Vzz lies along 3 different directions.", "By Löwdin's projections, Co's d orbitals hold 7.66 electrons, and dxy + dx²−y² − (dxz + dyz)/2 − dz² is −0.11, with z along the axis of Vzz. These counts move charge from anions to cations, so they compare only between sites with like neighbours, and to about 0.03 electron. A positive imbalance makes Vzz more positive, but uneven p orbitals, which aren't counted, often outweigh it."]}, "run_times": {"this_property": ["r²SCAN single point with electric field gradients (4 atoms, 21,296 k-points, spin-polarised): 42 s on 16 vCPUs (AMD EPYC).", "r²SCAN single point with electric field gradients (4 atoms, 8,788 k-points, spin-polarised): 63 s on 4 vCPUs (AMD EPYC).", "r²SCAN single point (4 atoms, 4,394 k-points, spin-polarised): 46 s on 4 vCPUs (AMD EPYC).", "Together these used 18 vCPU-minutes."]}}